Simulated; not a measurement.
{"formula": "PuBr2", "space_group": "P6_3mc", "property": "band gap", "method": {"name": "HSE06, without phonons or spin–orbit coupling", "program": "dft"}, "notes": ["HSE06 exaggerates a metal's splitting of the spins, and can make a half-metal of one that really has no such gap, or no moments.", "The calculation keeps the crystal's symmetry, so it could miss a gap that needs orbitals or charges to order, or atoms to pair.", "The remaining notes are on the crystal's structure and ground state.", "A partly filled 5f shell has several states in r²SCAN, and a calculation can end in one that is up to 0.1 eV per atom above the lowest, with another gap and another ranking of the magnetic orders. In our tests, r²SCAN's volumes for metals with moments on plutonium ran from 6% too small to 10% too large. In our tests, r²SCAN put plutonium's dihalides, Pu₂Cl₅ and Pu₂Br₅ 50 to 150 meV per atom below mixtures of the metal and the trihalide. That is doubtful, since a study of the phase diagram of Pu and PuCl₃ found no lower chloride (Los Alamos report LADC-5728).", "The ground state's moments on plutonium are the spins alone, without the orbital moments that spin–orbit coupling brings. The real moments on plutonium, and their order, may be quite different, and in many such metals they vanish.", "DFT can miss strong correlation in the 5f bands of plutonium, so the real states at the Fermi level may be quite different.", "Without a U, r²SCAN+rVV10 can turn an insulating oxide or halide with moments into a metal.", "r²SCAN+rVV10 can give a metal moments that are too large, or that the real one lacks, and can choose the wrong order."], "caution": "Some of these results are doubtful; see the notes after them.", "values": {"band_gap_eV": 0.0, "gap_of_one_spin_eV": 5.05}, "structure": {"cell": {"a": 3.904, "c": 13.871}, "sites": [["Pu", "2b", "1/3", "2/3", 0], ["Br", "2a", 0, 0, 0.1376], ["Br", "2b", "1/3", "2/3", 0.3625]], "relaxed_in": "r²SCAN+rVV10", "starting_structure": "a calculated one from the Alexandria database"}, "ground_state": {"method": "r²SCAN+rVV10", "program": "dft", "energy_above_hull_meV_per_atom": 38, "band_gap_eV": 0.0, "band_gap_with_spin_orbit_eV": 0.0, "magnetic_order": "ferromagnetic", "kind_of_order_is_decided_in_this_method": false}, "notes_on_the_results": {"notes": ["It is a half-metal in HSE06: the minority spin has a gap of 5.05 eV, with the Fermi level about 3.9 eV above the gap's lower edge.", "HSE06's state is the lower of two that were found with the d or f orbitals filled differently, by 2 meV per atom.", "In r²SCAN+rVV10 it is a half-metal too.", "The remaining notes are on the crystal's structure and ground state.", "The crystal's relaxation began in space group Cmc2_1 with 6 atoms in the primitive cell, and ended within 0.03 Å of the higher symmetry of space group P6_3mc.", "The magnetic order is undecided, since the lowest states are too close to rank with confidence.", "Spin–orbit coupling takes the ground state's density of states at the Fermi level from 0.40 to 0.14 per eV per atom."], "on_the_method": {"known_error": "In our tests HSE06 and r²SCAN disagreed on which magnets are half-metals, as on Co₂MnSi and Co₂FeSi, and we have no test of one spin's gap against measurement."}}, "run_times": {"this_property": ["HSE06 single point with band energies, 3 runs (6 atoms, 96 k-points, bands at 1 k-point, spin-polarised): 5.3 to 32 min each on 16 vCPUs (Intel Xeon), summing to 44 min.", "PBEsol+U single point, 3 runs (6 atoms, 16 k-points, spin-polarised): 12 to 26 s each on 4 vCPUs (Intel Xeon), summing to 53 s.", "PBEsol+U search for the lowest filling of the orbitals (6 atoms, 16 k-points, spin-polarised, light settings): 18 s on 4 vCPUs (Intel Xeon).", "HSE06 single point with band energies, with its SCF unconverged, 2 runs (6 atoms, 96 k-points, bands at 1 k-point, spin-polarised): 83 s to 2.5 min each on 16 vCPUs (Intel Xeon).", "Together these used 13 vCPU-hours."]}}